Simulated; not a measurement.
{"material": "amorphous SiO₂/largely crystalline HfO₂ with an oxide layer of Sn, at 10.9×10¹⁴ cations/cm²", "family": "thinner and thicker dipole layers between amorphous silica and largely crystalline hafnia", "design": {"dopant": "Sn", "codopant": null, "share": 50, "cations": 12}, "added_cations_1e14_per_cm2": {"Sn": 10.88}, "method": "Learned potentials made this structure. NEP89 quenched the two films, and PET-MAD relaxed them, and then, with every mass set to 25 u, melted the middle of the stack at 5000 K, held it at 3200 K for 4.5 ps, cooled it to 1400 K in 9 ps and then to 100 K, and relaxed it. r²SCAN at 500 eV (PAW, Γ point, dipole correction) then relaxed it for up to 12 steps, towards 0.12 eV/Å. Atoms tagged 0 stayed where the potentials put them, and those tagged 2 moved as one body. The undoped stacks' and crystalline oxides' values were calculated beforehand in the DFT code, with the same PAW files. A threshold shift is the vacuum step of a blank, which is the same stack with a layer of HfO₂, less this stack's. The blank's layer has as many cations as this one. What HSE06 adds to the blank is taken from a blank with eight. No cell was tested for whether bonds still join the silica to the hafnia.", "check_against_measurements": "At this dose the method failed its check. With La, Al and Y, mean shifts from the blank were 0.37 V off, where predicting no shift gives 0.29, though the three came out in the measured order. From the stack with no layer, which wasn't the check's zero, they were 0.20 V off. The measured values were interpolated or scaled from other doses, and the other elements and quantities are unchecked at this one. No measured shift was compared for Sn.", "limits": "There is no silicon channel, gate metal or fixed charge, and the layer was put at the interface by hand. The potentials have no explicit long-range electrostatics. PET-MAD's energies favour large dipoles more than r²SCAN's do, so it probably exaggerates differences between layers. The slab's free faces can set its gap. The melt's height is fixed by an assumed volume for each oxide, which the added thickness mostly repeats.", "note": "This is one small glass. Its step scatters from glass to glass by 0.6 to 1.2 V, depending on the layer, so only the mean of many is a prediction. A state's shares are as the DFT code divides it among the atoms, and another division would give other shares.", "zero_of_the_shifts": "The blank only adds HfO₂ to HfO₂, which should shift nothing, yet its vacuum step lies 0.41 ± 0.05 V from that of the stack with no layer, for an unknown cause. So the zero of these shifts is unsure by about that much, and those from the blank were mostly more negative than the measured ones.", "threshold_shift_of_all_cells_V": {"mean": 0.073, "standard_error": 0.07, "cells": 122, "mean_from_the_stack_with_no_layer": 0.473}, "r2SCAN": {"vacuum_step_hafnia_less_silica_eV": -2.488, "slab_gap_eV": 2.042, "highest_filled_state_shares": {"O": 0.95, "Si": 0.04, "Hf": 0.0, "Sn": 0.01}, "lowest_empty_state_shares": {"O": 0.58, "Si": 0.01, "Hf": 0.03, "Sn": 0.38}, "threshold_shift_V": 0.657, "largest_force_left_eV_per_angstrom": 0.981, "dopants": {"Sn": {"effective_coordination_number": 5.31, "oxygen_bond_angstrom": 2.06, "share_of_its_oxygens_on_Si": 0.21, "share_of_its_oxygens_on_Hf": 0.5}}, "Si_O_Si_bridges": 44, "oxygens_on_one_Si": 8, "O_O_bonds": 0}, "structure_from_the_learned_potentials": {"cell_angstrom": [10.5, 10.5, 31.0], "elements": "O Si O Si O O O Si Si Si Si O O O O O O O Si O O O O O O O O Si Si O O O Si Si Si Si O O O O O Si O Si Si O O Si O O O Si Si Si O O Si O O O O O O O O O O Si Si O O Si O O O Hf Hf O O O O Hf Hf O O Hf O O O Hf Hf O Hf O O O O O O Hf Hf Hf O Hf Hf O O O O O O O O O Hf Hf Hf O O O O Hf Hf O O O Hf O O Hf O Hf Hf O Hf O O O O Hf O O O O Sn O O O Sn Sn O O O O Sn O O Sn O O Sn O Sn O O O Sn O O O O O Sn Sn Sn Sn O O O O", "tags": "000111001000100001110011001000101100001100001110000111111100111110111110122111221122221221111121112222111211111111122221222222111121212122122222111111111111111111111111111111111111", "positions_angstrom": [[5.39, 8.342, 5.949], [2.246, 3.444, 6.033], [2.34, 6.485, 8.017], [1.951, 8.8, 11.68], [9.258, 5.049, 10.904], [5.132, 10.177, 12.457], [1.194, 2.421, 5.315], [0.856, 8.887, 6.531], [7.892, 4.447, 10.26], [4.861, 2.137, 6.647], [2.404, 6.354, 6.388], [0.125, 1.775, 7.64], [9.487, 9.459, 10.64], [1.341, 10.381, 6.094], [5.27, 7.155, 8.265], [6.27, 3.005, 6.659], [5.158, 4.375, 8.508], [3.299, 3.702, 10.057], [1.399, 1.414, 11.446], [5.533, 7.498, 12.855], [3.773, 2.955, 5.74], [7.704, 4.504, 8.543], [8.559, 7.3, 11.94], [6.799, 5.13, 11.273], [3.962, 6.274, 6.019], [1.108, 8.76, 8.129], [2.339, 8.137, 10.25], [6.443, 4.4, 7.512], [5.823, 9.786, 6.563], [7.312, 9.922, 5.974], [7.268, 0.323, 10.229], [1.628, 7.661, 5.793], [4.786, 8.639, 12.071], [6.954, 1.744, 10.917], [0.986, 2.712, 8.62], [5.941, 8.342, 9.12], [6.418, 5.698, 6.52], [5.719, 9.681, 8.191], [1.87, 10.406, 11.542], [0.571, 8.227, 12.276], [4.353, 1.982, 8.199], [0.433, 1.247, 6.137], [5.031, 0.62, 6.089], [8.786, 10.09, 6.526], [9.49, 8.585, 12.047], [5.102, 8.494, 10.482], [3.237, 8.437, 12.553], [1.553, 7.498, 9.03], [9.752, 8.802, 6.264], [9.444, 0.815, 5.675], [1.853, 4.984, 5.698], [2.852, 3.979, 11.575], [0.243, 5.106, 10.337], [7.993, 9.1, 14.522], [0.212, 1.799, 12.508], [2.531, 2.446, 12.179], [5.963, 0.652, 13.441], [5.516, 2.371, 10.455], [0.121, 3.906, 9.268], [8.699, 10.322, 8.142], [7.531, 8.305, 9.375], [1.174, 8.885, 16.745], [6.253, 5.089, 14.438], [0.395, 6.561, 9.655], [1.364, 1.773, 9.887], [2.088, 3.343, 7.632], [1.448, 4.814, 11.432], [8.289, 9.746, 9.591], [4.605, 3.1, 9.339], [8.039, 2.837, 10.483], [6.977, 1.535, 12.515], [5.295, 6.881, 6.663], [3.436, 9.407, 20.47], [7.792, 0.609, 25.681], [7.464, 9.359, 23.867], [5.031, 5.887, 21.613], [7.563, 0.844, 19.394], [8.82, 4.292, 17.045], [10.233, 0.614, 25.63], [4.935, 9.365, 23.671], [6.155, 4.059, 18.342], [2.135, 3.997, 20.041], [1.102, 4.109, 24.156], [2.541, 4.108, 25.682], [4.982, 7.613, 25.629], [8.938, 5.859, 25.256], [6.163, 4.089, 22.011], [7.792, 4.109, 25.685], [2.215, 2.359, 23.868], [9.962, 2.369, 21.48], [9.756, 9.55, 17.503], [3.508, 0.872, 21.947], [7.367, 4.134, 20.163], [6.072, 0.518, 21.988], [2.542, 0.608, 25.682], [3.589, 2.255, 19.832], [5.962, 8.909, 19.698], [0.795, 9.354, 20.02], [7.464, 2.36, 23.869], [3.686, 5.858, 25.257], [3.687, 9.357, 25.256], [6.352, 4.11, 24.157], [6.782, 6.862, 17.588], [10.047, 5.843, 21.457], [9.895, 9.376, 21.499], [2.214, 9.359, 23.868], [0.874, 4.17, 21.895], [8.918, 5.562, 19.59], [2.666, 3.751, 14.635], [8.463, 9.456, 19.175], [3.248, 7.651, 18.631], [3.579, 7.176, 21.498], [1.108, 5.962, 19.94], [1.012, 2.283, 20.174], [4.828, 2.357, 21.559], [1.101, 0.609, 24.157], [8.938, 2.359, 25.258], [10.233, 4.114, 25.626], [10.187, 2.366, 23.672], [0.809, 7.616, 22.012], [7.793, 7.609, 25.682], [1.102, 7.609, 24.154], [8.937, 9.359, 25.257], [2.542, 7.607, 25.68], [10.186, 9.368, 23.67], [10.186, 5.868, 23.671], [5.049, 9.327, 21.639], [0.706, 3.907, 18.234], [8.818, 0.615, 21.185], [7.694, 7.456, 19.289], [2.214, 5.857, 23.868], [2.225, 0.629, 20.457], [6.352, 7.609, 24.156], [2.793, 0.103, 18.512], [6.351, 0.608, 24.156], [8.84, 2.615, 19.555], [7.465, 5.858, 23.87], [10.233, 7.614, 25.627], [6.097, 7.674, 22.128], [3.687, 2.358, 25.258], [4.937, 2.365, 23.674], [4.982, 4.113, 25.629], [4.983, 0.61, 25.628], [4.936, 5.868, 23.672], [5.874, 5.41, 16.644], [3.018, 2.143, 16.902], [7.641, 7.521, 14.532], [4.994, 1.76, 14.124], [4.468, 9.476, 18.448], [4.674, 2.64, 18.043], [9.502, 7.512, 18.037], [0.465, 3.044, 15.768], [8.97, 9.509, 13.273], [1.274, 5.953, 16.651], [9.761, 2.544, 17.485], [6.761, 10.195, 14.483], [3.28, 4.344, 18.328], [2.676, 7.492, 16.712], [3.712, 4.292, 21.294], [8.419, 1.028, 17.612], [7.088, 6.368, 12.922], [5.026, 3.633, 16.174], [1.313, 2.261, 14.123], [6.457, 5.99, 20.191], [8.876, 7.626, 21.163], [3.831, 9.244, 16.505], [10.068, 5.632, 17.835], [8.84, 4.121, 21.688], [6.346, 2.332, 20.199], [4.036, 4.557, 12.48], [8.802, 9.402, 15.89], [3.962, 6.08, 16.146], [2.203, 4.063, 16.613], [4.723, 3.716, 14.162], [2.103, 7.752, 20.337], [2.205, 0.246, 16.606], [0.397, 0.813, 17.452], [1.903, 0.502, 14.69], [5.597, 0.755, 18.291], [0.754, 0.565, 22.034]]}, "structure_after_r2SCAN": {"cell_angstrom": [10.5, 10.5, 31.0], "elements": "O Si O Si O O O Si Si Si Si O O O O O O O Si O O O O O O O O Si Si O O O Si Si Si Si O O O O O Si O Si Si O O Si O O O Si Si Si O O Si O O O O O O O O O O Si Si O O Si O O O Hf Hf O O O O Hf Hf O O Hf O O O Hf Hf O Hf O O O O O O Hf Hf Hf O Hf Hf O O O O O O O O O Hf Hf Hf O O O O Hf Hf O O O Hf O O Hf O Hf Hf O Hf O O O O Hf O O O O Sn O O O Sn Sn O O O O Sn O O Sn O O Sn O Sn O O O Sn O O O O O Sn Sn Sn Sn O O O O", "tags": "000111001000100001110011001000101100001100001110000111111100111110111110122111221122221221111121112222111211111111122221222222111121212122122222111111111111111111111111111111111111", "positions_angstrom": [[5.39, 8.342, 5.949], [2.246, 3.444, 6.033], [2.34, 6.485, 8.017], [1.949, 8.799, 11.684], [9.264, 5.031, 10.914], [5.298, 10.055, 12.516], [1.194, 2.421, 5.315], [0.856, 8.887, 6.531], [7.903, 4.44, 10.245], [4.861, 2.137, 6.647], [2.404, 6.354, 6.388], [0.125, 1.775, 7.64], [9.509, 9.437, 10.613], [1.341, 10.381, 6.094], [5.27, 7.155, 8.265], [6.27, 3.005, 6.659], [5.158, 4.375, 8.508], [3.292, 3.683, 10.032], [1.38, 1.397, 11.398], [5.408, 7.321, 12.788], [3.773, 2.955, 5.74], [7.704, 4.504, 8.543], [8.574, 7.28, 11.922], [6.803, 5.121, 11.253], [3.962, 6.274, 6.019], [1.108, 8.76, 8.129], [2.331, 8.1, 10.276], [6.443, 4.4, 7.512], [5.823, 9.786, 6.563], [7.312, 9.922, 5.974], [7.285, 0.317, 10.253], [1.628, 7.661, 5.793], [4.801, 8.586, 12.073], [6.963, 1.742, 10.92], [0.986, 2.712, 8.62], [5.941, 8.342, 9.12], [6.418, 5.698, 6.52], [5.719, 9.681, 8.191], [1.846, 10.394, 11.507], [0.572, 8.228, 12.3], [4.353, 1.982, 8.199], [0.433, 1.247, 6.137], [5.031, 0.62, 6.089], [8.786, 10.09, 6.526], [9.494, 8.578, 12.024], [5.103, 8.501, 10.482], [3.245, 8.516, 12.568], [1.553, 7.498, 9.03], [9.752, 8.802, 6.264], [9.444, 0.815, 5.675], [1.853, 4.984, 5.698], [2.836, 3.965, 11.538], [0.239, 5.111, 10.327], [8.022, 9.119, 14.512], [0.181, 1.782, 12.443], [2.516, 2.426, 12.138], [6.022, 0.638, 13.459], [5.523, 2.37, 10.458], [0.121, 3.906, 9.268], [8.699, 10.322, 8.142], [7.53, 8.303, 9.384], [1.224, 8.832, 16.634], [6.31, 5.027, 14.366], [0.38, 6.566, 9.648], [1.383, 1.757, 9.852], [2.088, 3.343, 7.632], [1.444, 4.811, 11.42], [8.292, 9.743, 9.586], [4.614, 3.094, 9.331], [8.045, 2.832, 10.474], [6.993, 1.562, 12.526], [5.295, 6.881, 6.663], [3.086, 9.047, 20.738], [7.749, 0.56, 25.458], [7.42, 9.31, 23.644], [4.935, 5.719, 21.376], [7.569, 0.73, 19.258], [8.932, 4.254, 16.982], [10.189, 0.565, 25.407], [4.892, 9.316, 23.448], [6.23, 4.081, 18.115], [2.297, 4.088, 20.039], [1.058, 4.06, 23.933], [2.498, 4.059, 25.46], [4.939, 7.564, 25.406], [8.894, 5.81, 25.033], [6.189, 4.01, 21.764], [7.748, 4.06, 25.462], [2.171, 2.31, 23.646], [9.998, 2.347, 21.254], [9.847, 9.478, 17.495], [3.672, 0.684, 21.657], [7.375, 4.093, 19.956], [6.185, 0.491, 21.787], [2.498, 0.559, 25.459], [3.652, 2.19, 19.631], [5.914, 9.091, 19.531], [0.644, 9.229, 19.588], [7.421, 2.311, 23.646], [3.643, 5.809, 25.034], [3.644, 9.308, 25.033], [6.308, 4.061, 23.935], [6.546, 7.011, 17.481], [9.964, 5.818, 21.265], [9.878, 9.3, 21.219], [2.17, 9.31, 23.645], [0.864, 4.256, 21.701], [8.787, 5.557, 19.425], [2.655, 3.678, 14.573], [8.446, 9.329, 19.144], [3.337, 7.72, 18.309], [3.133, 6.031, 20.549], [0.821, 5.952, 19.524], [1.179, 2.299, 20.157], [4.932, 2.241, 21.348], [1.057, 0.56, 23.934], [8.894, 2.31, 25.035], [10.189, 4.065, 25.404], [10.143, 2.317, 23.449], [0.781, 7.585, 21.708], [7.749, 7.56, 25.459], [1.058, 7.56, 23.931], [8.894, 9.31, 25.034], [2.498, 7.558, 25.458], [10.142, 9.319, 23.448], [10.142, 5.819, 23.448], [4.958, 9.418, 21.417], [0.809, 3.76, 18.134], [8.854, 0.6, 20.999], [7.686, 7.37, 19.119], [2.171, 5.809, 23.645], [2.284, 0.536, 20.228], [6.308, 7.56, 23.934], [2.999, -0.117, 18.441], [6.307, 0.559, 23.933], [8.905, 2.59, 19.404], [7.421, 5.809, 23.647], [10.189, 7.565, 25.404], [5.676, 7.591, 21.884], [3.643, 2.309, 25.035], [4.893, 2.316, 23.451], [4.938, 4.064, 25.406], [4.939, 0.562, 25.406], [4.892, 5.819, 23.45], [5.826, 5.47, 16.474], [3.066, 2.048, 16.846], [7.567, 7.571, 14.464], [4.98, 1.717, 14.086], [4.689, 9.395, 17.989], [4.759, 2.619, 17.895], [9.407, 7.41, 17.838], [0.464, 2.944, 15.69], [8.938, 9.525, 13.214], [1.342, 5.88, 16.547], [9.844, 2.469, 17.403], [6.846, 10.276, 14.56], [3.369, 4.336, 18.227], [2.707, 7.463, 16.413], [3.697, 3.886, 21.472], [8.575, 0.868, 17.567], [7.075, 6.381, 12.87], [4.935, 3.669, 16.066], [1.302, 2.219, 14.048], [6.398, 5.931, 20.024], [8.76, 7.565, 21.083], [3.865, 9.272, 16.159], [10.188, 5.563, 17.806], [8.84, 4.073, 21.505], [6.363, 2.279, 19.885], [4.025, 4.538, 12.441], [8.904, 9.336, 15.841], [3.997, 6.125, 15.81], [2.231, 3.962, 16.554], [4.728, 3.674, 14.076], [1.981, 7.616, 19.914], [2.254, 0.197, 16.512], [0.539, 0.747, 17.494], [1.874, 0.459, 14.611], [5.694, 0.744, 17.958], [0.793, 0.406, 21.772]]}, "run_times": ["melt and quench of 2 cells with the learned potential PET-MAD, 64 runs (180 atoms): 2,368 to 6,278 s each on 4 vCPUs (AMD EPYC, Intel Xeon).", "r²SCAN relaxation, 126 runs (180 atoms): 95 to 953 s each on 16 vCPUs (AMD EPYC, Intel Xeon).", "HSE06 single point, 4 runs (180 atoms): 495 to 912 s each on 16 vCPUs (AMD EPYC, Intel Xeon)."]}